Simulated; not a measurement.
{"formula": "C6H12N2O8S2", "space_group": "P-1", "property": "spin–orbit splittings at the band edges", "method": {"name": "r²SCAN with spin–orbit coupling", "program": "dft", "known_error": "In our tests on 11 semiconductors with no atom heavier than tellurium, r²SCAN's split-off energies were typically 5% under the measured ones (in Carrier and Wei, arXiv:cond-mat/0403409), while its gaps are usually too narrow, and its spin splittings have had only one test against measurement (Sakano et al., arXiv:1205.3005)."}, "notes": ["The bands, and so the gap, were made self-consistent with spin–orbit coupling, with no atom moved.", "The crystal has an inversion, which with time reversal keeps every level twofold, so no band's spins are split.", "Coordinates of k are in the reciprocal axes of the conventional cell.", "The remaining notes are on the crystal's structure and ground state.", "In a crystal of molecules, the gap in r²SCAN+rVV10 was typically 35 to 45% narrower than by G₀W₀ in our tests."], "values": {"r²SCAN_gap_without_the_coupling_eV": 4.69, "r²SCAN_gap_with_the_coupling_eV": 4.69, "valence_top_at": "zone-boundary point k = (0.5, 0.5, 0.5)", "conduction_bottom_at": "zone-boundary point k = (0.5, 0.5, 0.5)", "valence_spin_splitting_meV": 0, "valence_spin_splitting_coefficient_α_eV_Å": 0, "conduction_spin_splitting_meV": 0, "conduction_spin_splitting_coefficient_α_eV_Å": 0}, "structure": {"cell": {"a": 7.103, "b": 8.805, "c": 10.236, "alpha": 64.92, "beta": 86.34, "gamma": 76.13}, "sites": [["C", "2i", 0.2185, 0.153, 0.3046], ["C", "2i", 0.2174, 0.0087, 0.2825], ["C", "2i", 0.2458, 0.1437, 0.4407], ["C", "2i", 0.2436, 0.8519, 0.4026], ["C", "2i", 0.2719, 0.9846, 0.5586], ["C", "2i", 0.2706, 0.8372, 0.5406], ["H", "2i", 0.1026, 0.3249, 0.1018], ["H", "2i", 0.0932, 0.7163, 0.3461], ["H", "2i", 0.1314, 0.4179, 0.2086], ["H", "2i", 0.1957, 0.0178, 0.1754], ["H", "2i", 0.1962, 1.0152, 0.906], ["H", "2i", 0.248, 0.2581, 0.4552], ["H", "2i", 0.2712, 0.5879, 0.474], ["H", "2i", 0.2958, 0.9747, 0.6653], ["H", "2i", 0.2907, 0.7133, 0.6331], ["H", "2i", 0.3273, 0.3337, 0.1361], ["H", "2i", 0.322, 0.6856, 0.3018], ["H", "2i", 0.4074, 0.3596, 0.8623], ["O", "2i", 0.0247, 0.4977, 0.6747], ["O", "2i", 0.1082, 0.6861, 0.9853], ["O", "2i", 0.1429, 0.1911, 0.7572], ["O", "2i", 0.2282, 0.916, 0.0033], ["O", "2i", 0.2704, 0.3395, 0.8717], ["O", "2i", 0.3543, 0.3842, 0.6263], ["O", "2i", 0.3826, 0.623, 0.143], ["O", "2i", 0.416, 0.7442, 0.8825], ["N", "2i", 0.1936, 0.3187, 0.1794], ["N", "2i", 0.2327, 0.7012, 0.3809], ["S", "2i", 0.1957, 0.3547, 0.7254], ["S", "2i", 0.2848, 0.7342, 0.999]], "relaxed_in": "r²SCAN+rVV10", "starting_structure": "a measured one from the Crystallography Open Database"}, "ground_state": {"method": "r²SCAN+rVV10", "program": "dft", "energy_above_hull_meV_per_atom": 134, "magnetic_order": "none"}, "notes_on_the_results": {"notes": ["Without the coupling, neither edge is a threefold level that lies clear of the other bands, so no split-off energy is given."]}, "run_times": {"this_property": ["r²SCAN single point, 2 runs (60 atoms): 10 s (24 k-points) and 14 s (80 k-points) on 16 vCPUs (AMD EPYC).", "r²SCAN single point with band energies, 2 runs (60 atoms, 24 k-points): 13 s (bands at 24 k-points) and 23 s (bands at 93 k-points) on 16 vCPUs (AMD EPYC).", "r²SCAN+SOC single point with band energies (60 atoms, 24 k-points, with a search for the band edges over many further k-points): 53 s on 16 vCPUs (Intel Xeon).", "Together these used 30 vCPU-minutes."]}}